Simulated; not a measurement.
{"formula": "Cs3KPb2F9", "space_group": "P-3m1", "property": "relaxed structure and formation energy", "method": {"name": "r²SCAN", "program": "dft", "known_error": "On oxides and halides in our tests, it missed measured formation enthalpies by 0.07 eV per atom and volumes by 1% on average. Its competing phases and elements may have used any of our builds. Put on one zero, their energies agreed within 0.13 meV per atom in nine of ten, but about one magnetic run in fifty ended in another state."}, "notes": ["A learned potential took the relaxation's first steps, and DFT finished it. No distortion of lower symmetry was looked for, except any that an order of spins or orbitals brings, so the crystal may be unstable against one.", "The values with spin–orbit coupling rest on a further run, with no atom moved. All the others leave it out. In our tests on four compounds of Pb, formation energies lay 0.12 eV per atom below measured enthalpies on average without the coupling, and 0.03 below with it.", "The hull is built from a list of measured and predicted phases of these elements, in the same method. Most of those were relaxed by a learned potential and then loosely by DFT, which in a few left the potential's cell as it was.", "Without spin–orbit coupling, which lowers free atoms of Tl, Pb, Bi and Po, the cohesive energy is too high.", "The states at the Fermi level are averaged over about 0.1 eV.", "A label such as Cs1 counts that element's sites, in the structure's order.", "The formation energy is relative to bcc Cs, bcc K, fcc Pb and F₂ molecules.", "Our list of phases has no other structure of this formula, so none was compared."], "caution": "Some of these results are doubtful; see the notes after them.", "values": {"formation_energy_eV_per_atom": -2.708, "energy_above_hull_meV_per_atom": 24, "cohesive_energy_eV_per_atom": 3.8, "band_gap_eV": 0.0, "states_at_fermi_level_per_eV_per_atom": 0.19, "unenhanced_sommerfeld_coefficient_mJ_per_K2_per_mol_of_atoms": 0.45, "density_g_per_cm3": 5.18, "volume_Å3_per_atom": 21.87, "magnetic_order": "none", "formation_energy_with_spin_orbit_eV_per_atom": -2.663, "band_gap_with_spin_orbit_eV": 0.0, "states_at_fermi_level_with_spin_orbit_per_eV_per_atom": 0.19, "dimensions_of_bonding": 3, "is_polar": false, "nearest_neighbours_Å": {"Pb–F": 2.25, "K–F": 2.55, "Cs–F": 3.24}, "neighbours": {"Cs1": "12 F (6 at 3.39 and 6 at 3.40 Å) [CsF₁₂ cuboctahedron]", "Cs2": "12 F (3 at 3.24, 6 at 3.40 and 3 at 3.49 Å) [CsF₁₂ cuboctahedron]", "K": "6 F at 2.55 Å [KF₆ octahedron]", "Pb": "6 F (3 at 2.25 and 3 at 2.37 Å) [PbF₆ octahedron]", "F1": "2 Pb at 2.37 Å (180° apart) and 4 Cs (2 at 3.39 and 2 at 3.49 Å)", "F2": "1 Pb at 2.25 Å, 1 K at 2.55 Å and 4 Cs (1 at 3.24 and 3 at 3.40 Å)"}, "lowest_mixture_of_other_formulas": [{"formula": "CsPbF3", "space_group": "Pnma", "share_of_atoms": 0.5, "formation_energy_eV_per_atom": -2.709, "structure_is_by_analogy": true}, {"formula": "Cs2PbF6", "space_group": "P-3m1", "share_of_atoms": 0.3, "formation_energy_eV_per_atom": -2.656, "structure_is_by_analogy": true}, {"formula": "KF", "space_group": "Fm-3m", "share_of_atoms": 0.133, "formation_energy_eV_per_atom": -2.929, "structure_is_from": "the Materials Project"}, {"formula": "CsF", "space_group": "Fm-3m", "share_of_atoms": 0.067, "formation_energy_eV_per_atom": -2.856, "structure_is_from": "the Materials Project"}], "energy_above_that_mixture_meV_per_atom": 24}, "structure": {"cell": {"a": 6.773, "c": 8.255}, "sites": [["Cs", "1a", 0, 0, 0], ["Cs", "2d", "1/3", "2/3", 0.3502], ["K", "1b", 0, 0, 0.5], ["Pb", "2d", "1/3", "2/3", 0.8374], ["F", "3e", 0.5, 0, 0], ["F", "6i", 0.1785, 0.8215, 0.6757]], "relaxed_in": "r²SCAN", "before_relaxation": {"source": "a calculated one from the Alexandria database", "space_group": "P-3m1", "cell": {"a": 6.884, "c": 8.397}, "sites": [["Cs", "1a", 0, 0, 0], ["Cs", "2d", "1/3", "2/3", 0.3514], ["K", "1b", 0, 0, 0.5], ["Pb", "2d", "1/3", "2/3", 0.8378], ["F", "3e", 0.5, 0, 0], ["F", "6i", 0.1787, 0.8213, 0.6768]]}}, "notes_on_the_results": {"notes": ["Through its 6 F, Pb shares corners with 3 Pb (Pb–F–Pb 180°). That count leaves out Cs and K.", "The CsPbF₃ in the mixture lies 12 meV per atom below a measured form, which is in space group Pm-3m (COD 1525673).", "No moments survive from a start with parallel spins.", "Its Fermi level lies about 0.5 eV below a gap of about 4.2 eV, with 1 hole between them for every 15 atoms.", "In our runs, under 1% of the halogen-rich crystals that began from a measured structure were metals without moments. So the real crystal may distort, split its valences or take moments, and have a gap, though HSE06 seldom opened one in such a metal's own structure."]}, "run_times": {"relaxation_and_ground_state": ["The learned potential PET-MAD, first guess at the structure, which DFT may not use (15 atoms): 11 s on 4 vCPUs (AMD EPYC).", "r²SCAN single point, 3 runs (15 atoms): from 7 s (72 k-points, light settings) to 10 s (72 k-points, spin-polarised, light settings) on 4 vCPUs (Intel Xeon), summing to 25 s.", "r²SCAN single point (15 atoms, 288 k-points): 5 s on 16 vCPUs (AMD EPYC).", "r²SCAN relaxation (15 atoms, 144 k-points, 4 steps): 6 s on 16 vCPUs (AMD EPYC).", "r²SCAN single point with band energies (15 atoms, 144 k-points, bands at 104 k-points): 15 s on 16 vCPUs (Intel Xeon).", "r²SCAN single point with density of states (15 atoms, 72 k-points, 576-point k-mesh for the density of states): 11 s on 16 vCPUs (Intel Xeon).", "r²SCAN+SOC single point with density of states (15 atoms, 72 k-points, 576-point k-mesh for the density of states): 35 s on 16 vCPUs (Intel Xeon).", "Together these used 22 vCPU-minutes."]}}